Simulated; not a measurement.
{"formula": "SrGeO3", "space_group": "P-1", "property": "Bader charges", "method": {"name": "r²SCAN, with Bader's analysis of the density", "program": "our DFT code", "known_error": "In our tests on over 100 crystals, our DFT code's and VASP's mean charges of an element differed by 0.01 e in the median, and by about 0.3 e at most, in perchlorates, where our DFT code's match a calculation with all the electrons."}, "notes": ["A Bader charge is not an oxidation state: in a salt it's usually smaller, and in an alloy it also counts how the atoms share the space.", "Our own script averages the atoms' charges, and gives any maximum of the density on a bond between two like atoms of a non-metal or metalloid to those atoms.", "The remaining notes are on the crystal's structure and ground state.", "The gap in r²SCAN is typically 20 to 30% too narrow, by our tests."], "values": {"mean_charges_e": {"Sr": 1.67, "Ge": 2.42, "O": -1.36}, "mean_basin_volumes_Å3": {"Sr": 17.5, "Ge": 8.0, "O": 16.6}}, "structure": {"cell": {"a": 8.664, "b": 9.956, "c": 11.178, "alpha": 73.93, "beta": 89.95, "gamma": 77.87}, "sites": [["Sr", "2i", 0.0681, 0.1484, 0.1562], ["Sr", "2i", 0.1011, 0.1488, 0.5155], ["Sr", "2i", 0.2483, 0.4979, 0.0105], ["Sr", "2i", 0.2486, 0.5023, 0.5087], ["Sr", "2i", 0.4153, 0.8501, 0.3371], ["Sr", "2i", 0.4237, 0.8425, 0.9858], ["Ge", "2i", 0.0032, 0.4952, 0.7507], ["Ge", "2i", 0.1056, 0.7909, 0.2165], ["Ge", "2i", 0.2406, 0.2034, 0.861], ["Ge", "2i", 0.2546, 0.7949, 0.7108], ["Ge", "2i", 0.4, 0.2037, 0.359], ["Ge", "2i", 0.4972, 0.5068, 0.7487], ["O", "2i", 0.0037, 0.5866, 0.86], ["O", "2i", 0.0426, 0.4141, 0.4035], ["O", "2i", 0.0774, 0.8963, 0.635], ["O", "2i", 0.0903, 0.1094, 0.8434], ["O", "2i", 0.1234, 0.6265, 0.178], ["O", "2i", 0.1308, 0.7631, 0.3757], ["O", "2i", 0.1849, 0.3684, 0.7403], ["O", "2i", 0.2308, 0.8965, 0.1409], ["O", "2i", 0.2436, 0.76, 0.8708], ["O", "2i", 0.2507, 0.2393, 0.0035], ["O", "2i", 0.2732, 0.1024, 0.3294], ["O", "2i", 0.3148, 0.6288, 0.6745], ["O", "2i", 0.3675, 0.2398, 0.5009], ["O", "2i", 0.3836, 0.3672, 0.2382], ["O", "2i", 0.4015, 0.8937, 0.6467], ["O", "2i", 0.42, 0.0971, 0.8444], ["O", "2i", 0.4539, 0.5865, 0.3588], ["O", "2i", 0.4949, 0.4154, 0.903]], "relaxed_in": "r²SCAN", "starting_structure": "a measured one from the Crystallography Open Database"}, "ground_state": {"method": "r²SCAN", "program": "our DFT code", "energy_above_hull_meV_per_atom": 0, "magnetic_order": "none"}, "run_times": {"this_property": ["Our DFT code, r²SCAN single point with Bader charges (60 atoms, 48 k-points): 69 s on 16 vCPUs (AMD EPYC)."]}}